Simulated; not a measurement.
{"fragment": "CHCHCHCHCH", "formula": "C5H5", "face": "δ-Ni₂Si(100)", "about": "Part of a network of reactions for the thermal atomic layer deposition of Ni2Si on itself. The slab was cut from the crystal at rev-vdW-DF2's lattice (a = 5.016, b = 3.715, c = 7.040 Å), and is 6.9 Å thick, with its lowest 44% of atoms held and Ni outermost. In rev-vdW-DF2 it had the lowest surface energy, by only 1 to 3%, of 57 endings of 9 low-index faces that aren't polar, each in its smallest cell, at chemical potentials midway between those of the film's equilibria with its two neighbouring solids. In rev-vdW-DF2's tests of this slab with Cl, CO and an adatom, a finer k-mesh than the energies' moved an energy of adsorption by up to 0.007 eV (0.5%), a wider cell (where the site was the same) by 0.009 eV (0.7%), and more held layers by 0.07 eV (5.0%), where the percentages are of those energies' mean size. The film is taken to be this form of the crystal, though it may grow in another, or be amorphous.", "method": "Plane-wave PAW DFT. rev-vdW-DF2 made the structures and vibrations, from starts that learned potentials proposed, and r²SCAN+rVV10, optB88-vdW and RPBE are single points on those structures. optB88-vdW is close kin to rev-vdW-DF2, so their agreement shows little, and RPBE has no dispersion, so it binds large fragments too weakly. A star marks what is adsorbed. Each fragment is alone in its cell on a clean face, where a film that grows is crowded and rough. Energies are electronic, with no zero-point energy unless they say so. The slab is Ni48Si24, with its lowest 32 atoms held, in a cell of 1.05 nm² by 22.5 Å, with a dipole correction. Its k-mesh is 2×2 shifted for structures and 3×3 for energies, which are extrapolated from a Gaussian smearing of 0.2 eV. Each energy had a search for lower electronic states. rev-vdW-DF2's also tested for a magnet, and the other methods have spin only where it found one. Free molecules and solids were relaxed in rev-vdW-DF2 too, in cells and meshes of their own, and each method has one cutoff for them and the slab. Atoms count as bonded within 1.22 times the sum of their covalent radii plus 0.1 Å, and hollows of different stacking aren't told apart. Wavenumbers are with the slab held still, so by the reduced mass the stretch of a bond to one of its atoms is too low, by up to about half where that atom is much the lighter.", "search": "The learned potential PET-MAD relaxed 112 starts, which were made by docking it at random sites. It then tried 96 changes to the lowest. Another learned potential relaxed 144 more starts. DFT relaxed 5 of the proposed structures.", "known_errors": ["Against 9 binding energies of H, O and small molecules on Ru, Rh and Ir, derived from measurements, the mean absolute error was 0.33 eV (29% of the mean size) in rev-vdW-DF2, 0.49 (43%) in r²SCAN+rVV10, 0.33 (29%) in optB88-vdW and 0.29 (25%) in RPBE. In rev-vdW-DF2, all of them were too strong. RPBE's error is mostly that of NH₃ and two alkanes, which it binds too weakly or not at all. In rev-vdW-DF2, 7 differences between them of over 0.2 eV (0.61 on average) were 25% off, and 100% had the right sign. So rev-vdW-DF2 missed our pass mark (0.2 eV and 25%, with differences under 50% off and 85% right in sign). Trends between faces are barely tested. No measured case had a halogen, a precursor or a large ligand, or was on Mo or a compound.", "A random 75 early fragments were searched again, about three times as hard and from another seed. In rev-vdW-DF2 that found a state over 0.1 eV lower (3% of a mean formation energy) in 6 of them, by at most 0.8 eV. The larger ones among them had had about 50 to 65 starts on PET-MAD, where later ones have 112."], "first_starts_that_became_something_else_on_PET-MAD": {"cyclo[CH(CHCH)CHCH]*": 4, "(Cp)*": 4, "CH2CHCHCHC*": 1}, "formation_energy_eV": {"reaction": "5 CH4(g) → CHCHCHCHCH* + 7.5 H2(g)", "rev-vdW-DF2": 5.35, "r²SCAN+rVV10": 5.98, "optB88-vdW": 5.43, "RPBE": 7.08, "range": "1.73 eV, 29% of their mean size (0.63 eV without RPBE)", "signs": "agree"}, "in_rev-vdW-DF2": {"bonded": "C to 2 Ni (×2); C to 1 Ni (×3)", "bonds_to_the_slab_Å": {"C1–Ni(s)": [1.92, 2.08], "C3–Ni(s)": [2.06], "C5–Ni(s)": [2.11], "C7–Ni(s)": [2.22], "C9–Ni(s)": [1.92, 1.99]}, "own_bonds_Å": {"C1–C3": 1.41, "C3–C5": 1.46, "C5–C7": 1.48, "C7–C9": 1.4}, "bader_charge_e": -0.64, "bader_charges_e": {"C1": -0.26, "C3": -0.1, "C5": -0.11, "C7": -0.08, "C9": -0.29}, "work_function_eV": {"clean": 4.95, "with_it": 4.49}, "d_band_centre_of_the_bonded_atoms_when_clean_eV": -1.48, "largest_move_of_a_slab_atom_Å": 0.63, "wavenumbers_cm-1": "104 179 255 308 355 388 447 478 529 543 705 730 745 817 833 871 898 972 1077 1085 1191 1214 1299 1348 1388 2993 2995 3009 3024 3029", "poses_and_their_eV_above_it_on_the_structures_mesh": [["C to 2 Ni (×2); C to 1 Ni (×3)", 0.0], ["C to 1 Ni and 1 Si (×2); C to 1 Ni (×3)", 0.0], ["C to 2 Ni (×2); C to 1 Ni (×3)", 0.05], ["C to 1 Ni and 1 Si; C to 1 Ni (×3); C to 2 Ni", 0.18]], "structure_Å": "C1 0.00 0.00 1.38; H2 -0.63 -0.75 1.88; C3 1.34 0.15 1.80; H4 1.78 -0.56 2.51; C5 2.10 1.38 1.56; H6 3.04 1.45 2.11; C7 1.29 2.61 1.60; H8 1.74 3.45 2.13; C9 -0.10 2.61 1.36; H10 -0.73 3.33 1.89; Ni(s) -0.87 1.27 0.23; Ni(s) 1.29 -0.88 0.02; Ni(s) 3.05 0.93 -0.27; Ni(s) 0.58 3.33 -0.38"}, "run_times": ["a search for a fragment's poses with the learned potential PET-MAD (82 atoms): 758 s on 16 vCPUs (AMD EPYC).", "relaxations with a learned potential, and not DFT (82 atoms): 24 s on one shared H100.", "rev-vdW-DF2 relaxation of a slab, 6 runs (72 to 82 atoms): 23 to 141 s each on 16 vCPUs (AMD EPYC).", "rev-vdW-DF2 single point on a slab, with a search for lower electronic states, 4 runs (72 to 82 atoms): 21 to 235 s each on 16 vCPUs (AMD EPYC).", "r²SCAN+rVV10 single point on a slab, with a search for lower electronic states, 2 runs (72 to 82 atoms): 89 to 106 s each on 16 vCPUs (AMD EPYC).", "optB88-vdW single point on a slab, with a search for lower electronic states, 2 runs (72 to 82 atoms): 32 to 50 s each on 16 vCPUs (AMD EPYC).", "RPBE single point on a slab, with a search for lower electronic states, 2 runs (72 to 82 atoms): 26 to 36 s each on 16 vCPUs (AMD EPYC).", "rev-vdW-DF2 force constants of an adsorbate by finite differences in the DFT code, 2 runs (82 atoms): 364 to 397 s each on 16 vCPUs (AMD EPYC)."]}